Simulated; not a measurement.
{"series": "Knocking F off a surface that it ends, along the normal (class: oxide)", "what_changes": "the material, its face and the atom", "about": "These values are gathered from the members' own records, and the series may have further members that aren't given here. A pair of members is compared in the methods that have both. The methods disagree on it if two put it in opposite orders, each by more than any stated margin, and it's otherwise too close to tell if one is within that margin. Signs are counted likewise. A percentage is null where the mean size is within the margin. Agreement between methods doesn't show that they're right.", "quantities": [{"quantity": "the least kick that takes it off, in eV", "methods_and_checks": ["Molecular dynamics in r²SCAN in VASP, on few k-points, with each threshold found to within 3%. Where surfaces are compared, each has one site, chosen for its few bonds to the host, and beside a foreign atom if any is. It needn't be the easiest site. A group's atoms all get the same velocity, and the threshold for a recoil of just one of them could be quite different. A sample was searched again in other functionals. Three thresholds in r²SCAN were checked against electron-beam damage. A threshold's largest part is the energy to free an atom, which was checked by 24 elements' cohesive energies, without zero-point or spin–orbit terms. In r²SCAN those are a mean of 0.36 eV (6%) off, and the differences between elements 0.51 eV (25%), of which 94% have the right sign. The three thresholds meet the marks that were set beforehand, and those differences miss theirs, of 20%. Neither check has a surface of this sort, so it's unchecked."], "members": [{"member": "a rearranged form of amorphous Al₂O₃ with F: F from atom 97, with 1 bond to Al", "r²SCAN": 8.35}, {"member": "a rearranged form of amorphous HfO₂ with F: F from atom 96, with 1 bond to Hf", "note": "Its own record lists doubts.", "r²SCAN": 7.83}, {"member": "a rearranged form of fluorinated rutile TiO₂(110), with terminal F and bridging F: F from atom 127, with 1 bond to Ti", "note": "Its own record lists doubts.", "r²SCAN": 6.37}, {"member": "a rearranged form of fluorinated wurtzite ZnO(10-10), with F: F from atom 142, with 2 bonds to Zn", "r²SCAN": 5.73}, {"member": "a rearranged form of fluorinated β-Ga₂O₃(010), with terminal F and bridging F: F from atom 126, with 1 bond to Ga", "r²SCAN": 5.59}, {"member": "fluorinated MgO(111), with 13.1 bridging F per nm²: F from atom 72, with 3 bonds to Mg", "note": "Its own record lists doubts.", "r²SCAN": 9.01}, {"member": "fluorinated anatase TiO₂(001), with 4.7 terminal F per nm²: F from atom 108, with 1 bond to Ti", "r²SCAN": 6.98}, {"member": "fluorinated anatase TiO₂(101), with 5.2 terminal F and 5.2 bridging F per nm²: F from atom 150, with 1 bond to Ti", "r²SCAN": 6.14}, {"member": "fluorinated bixbyite In₂O₃(111), with 3.4 bridging F per nm²: F from atom 123, with 2 bonds to In", "note": "Its own record lists doubts.", "r²SCAN": 5.11}, {"member": "fluorinated monoclinic HfO₂(-111), with 18.3 F per nm²: F from atom 129, with 1 bond to Hf", "r²SCAN": 7.59}, {"member": "fluorinated monoclinic HfO₂(001), with 7.6 bridging F per nm²: F from atom 100, with 2 bonds to Hf", "note": "Its own record lists doubts.", "r²SCAN": 8.29}, {"member": "fluorinated monoclinic ZrO₂(-111), with 18.0 F per nm²: F from atom 129, with 1 bond to Zr", "r²SCAN": 7.08}, {"member": "fluorinated monoclinic ZrO₂(001), with 7.5 bridging F per nm²: F from atom 100, with 2 bonds to Zr", "note": "Its own record lists doubts.", "r²SCAN": 8.03}, {"member": "fluorinated rutile GeO₂(110), with 5.6 terminal F and 5.6 bridging F per nm²: F from atom 150, with 1 bond to Ge", "r²SCAN": 5.27}, {"member": "fluorinated rutile SnO₂(110), with 4.7 terminal F and 4.7 bridging F per nm²: F from atom 150, with 1 bond to Sn", "note": "Its own record lists doubts.", "r²SCAN": 4.53}, {"member": "fluorinated wurtzite ZnO(0001), with 5.6 bridging F per nm²: F from atom 107, with 3 bonds to Zn", "note": "Its own record lists doubts.", "r²SCAN": 5.39}, {"member": "fluorinated α-Al₂O₃(0001), with 15.3 bridging F per nm²: F from atom 105, with 2 bonds to Al", "r²SCAN": 9.23}, {"member": "fluorinated α-Al₂O₃(1-102), with 8.2 terminal F and 8.2 bridging F per nm²: F from atom 160, with 1 bond to Al", "r²SCAN": 8.31}]}, {"quantity": "the frozen removal energy, in eV", "methods_and_checks": ["In VASP, on few k-points. The energy to take the kicked atoms far away with every atom frozen, theirs and the slab's, as single points on the r²SCAN structure. The slab and the free atoms are each neutral, and each the lowest that a few starting spins led to. The other methods start from r²SCAN's electronic states, and only rVV10 has long-range dispersion. Nothing relaxes, so it's more than a desorption energy. It can't be measured."], "members": [{"member": "a rearranged form of amorphous Al₂O₃ with F: F from atom 97, with 1 bond to Al", "r²SCAN": 7.04, "r²SCAN+rVV10": 7.06, "PBEsol": 7.25, "RPBE": 6.77, "HSE06": 6.87}, {"member": "a rearranged form of amorphous HfO₂ with F: F from atom 96, with 1 bond to Hf", "note": "Its own record lists doubts.", "r²SCAN": 7.32, "r²SCAN+rVV10": 7.35, "PBEsol": 7.63, "RPBE": 7.03, "HSE06": 7.12}, {"member": "a rearranged form of fluorinated rutile TiO₂(110), with terminal F and bridging F: F from atom 127, with 1 bond to Ti", "note": "Its own record lists doubts.", "r²SCAN": 5.76, "r²SCAN+rVV10": 5.81, "PBEsol": 6.09, "RPBE": 5.52, "HSE06": 5.26}, {"member": "a rearranged form of fluorinated wurtzite ZnO(10-10), with F: F from atom 142, with 2 bonds to Zn", "r²SCAN": 5.56, "r²SCAN+rVV10": 5.59, "PBEsol": 5.54, "RPBE": 4.99, "HSE06": 5.47}, {"member": "a rearranged form of fluorinated β-Ga₂O₃(010), with terminal F and bridging F: F from atom 126, with 1 bond to Ga", "r²SCAN": 5.16, "r²SCAN+rVV10": 5.21, "PBEsol": 5.5, "RPBE": 4.95, "HSE06": 5.06}, {"member": "fluorinated MgO(111), with 13.1 bridging F per nm²: F from atom 72, with 3 bonds to Mg", "note": "Its own record lists doubts.", "r²SCAN": 7.99, "r²SCAN+rVV10": 8.05, "PBEsol": 8.05, "RPBE": 7.39, "HSE06": 7.69}, {"member": "fluorinated anatase TiO₂(001), with 4.7 terminal F per nm²: F from atom 108, with 1 bond to Ti", "r²SCAN": 5.79, "r²SCAN+rVV10": 5.86, "PBEsol": 6.11, "RPBE": 5.51, "HSE06": 5.35}, {"member": "fluorinated anatase TiO₂(101), with 5.2 terminal F and 5.2 bridging F per nm²: F from atom 150, with 1 bond to Ti", "r²SCAN": 5.56, "r²SCAN+rVV10": 5.63, "PBEsol": 5.87, "RPBE": 5.27, "HSE06": 5.0}, {"member": "fluorinated bixbyite In₂O₃(111), with 3.4 bridging F per nm²: F from atom 123, with 2 bonds to In", "note": "Its own record lists doubts.", "r²SCAN": 5.19, "r²SCAN+rVV10": 5.24, "PBEsol": 5.03, "RPBE": 4.61, "HSE06": 5.11}, {"member": "fluorinated monoclinic HfO₂(-111), with 18.3 F per nm²: F from atom 129, with 1 bond to Hf", "r²SCAN": 7.15, "r²SCAN+rVV10": 7.22, "PBEsol": 7.45, "RPBE": 6.79, "HSE06": 6.9}, {"member": "fluorinated monoclinic HfO₂(001), with 7.6 bridging F per nm²: F from atom 100, with 2 bonds to Hf", "note": "Its own record lists doubts.", "r²SCAN": 7.33, "r²SCAN+rVV10": 7.41, "PBEsol": 7.58, "RPBE": 6.78, "HSE06": 7.09}, {"member": "fluorinated monoclinic ZrO₂(-111), with 18.0 F per nm²: F from atom 129, with 1 bond to Zr", "r²SCAN": 6.61, "r²SCAN+rVV10": 6.68, "PBEsol": 6.95, "RPBE": 6.31, "HSE06": 6.37}, {"member": "fluorinated monoclinic ZrO₂(001), with 7.5 bridging F per nm²: F from atom 100, with 2 bonds to Zr", "note": "Its own record lists doubts.", "r²SCAN": 7.03, "r²SCAN+rVV10": 7.11, "PBEsol": 7.3, "RPBE": 6.52, "HSE06": 6.83}, {"member": "fluorinated rutile GeO₂(110), with 5.6 terminal F and 5.6 bridging F per nm²: F from atom 150, with 1 bond to Ge", "r²SCAN": 4.95, "r²SCAN+rVV10": 5.03, "PBEsol": 4.99, "RPBE": 4.39, "HSE06": 4.81}, {"member": "fluorinated rutile SnO₂(110), with 4.7 terminal F and 4.7 bridging F per nm²: F from atom 150, with 1 bond to Sn", "note": "Its own record lists doubts.", "r²SCAN": 4.36, "r²SCAN+rVV10": 4.43, "PBEsol": 4.27, "RPBE": 3.83, "HSE06": 4.21}, {"member": "fluorinated wurtzite ZnO(0001), with 5.6 bridging F per nm²: F from atom 107, with 3 bonds to Zn", "note": "Its own record lists doubts.", "r²SCAN": 5.42, "r²SCAN+rVV10": 5.47, "PBEsol": 5.3, "RPBE": 4.76, "HSE06": 5.34}, {"member": "fluorinated α-Al₂O₃(0001), with 15.3 bridging F per nm²: F from atom 105, with 2 bonds to Al", "r²SCAN": 7.85, "r²SCAN+rVV10": 7.93, "PBEsol": 7.97, "RPBE": 7.18, "HSE06": 7.55}, {"member": "fluorinated α-Al₂O₃(1-102), with 8.2 terminal F and 8.2 bridging F per nm²: F from atom 160, with 1 bond to Al", "r²SCAN": 7.0, "r²SCAN+rVV10": 7.05, "PBEsol": 7.15, "RPBE": 6.6, "HSE06": 6.76}], "agreement": {"margin": 0.1, "all methods": {"on_each_member's_sign": {"agree": 18, "disagree": 0}, "on_each_pair's_order": {"agree": 131, "disagree": 6, "too_close_to_tell": 16}}, "r²SCAN+rVV10 against r²SCAN": {"on_each_member's_sign": {"agree": 18, "disagree": 0}, "on_each_pair's_order": {"agree": 146, "disagree": 0, "too_close_to_tell": 7}, "mean_difference": 0.0589, "mean_absolute_difference_as_percent_of_the_mean_size": 0.9, "mean_absolute_difference_in_changes_between_members_as_percent_of_their_mean_size": 1.7}, "PBEsol against r²SCAN": {"on_each_member's_sign": {"agree": 18, "disagree": 0}, "on_each_pair's_order": {"agree": 142, "disagree": 1, "too_close_to_tell": 10}, "mean_difference": 0.164, "mean_absolute_difference_as_percent_of_the_mean_size": 3.3, "mean_absolute_difference_in_changes_between_members_as_percent_of_their_mean_size": 15.5}, "RPBE against r²SCAN": {"on_each_member's_sign": {"agree": 18, "disagree": 0}, "on_each_pair's_order": {"agree": 141, "disagree": 1, "too_close_to_tell": 11}, "mean_difference": -0.437, "mean_absolute_difference_as_percent_of_the_mean_size": 7.0, "mean_absolute_difference_in_changes_between_members_as_percent_of_their_mean_size": 14.4}, "HSE06 against r²SCAN": {"on_each_member's_sign": {"agree": 18, "disagree": 0}, "on_each_pair's_order": {"agree": 137, "disagree": 4, "too_close_to_tell": 12}, "mean_difference": -0.238, "mean_absolute_difference_as_percent_of_the_mean_size": 3.8, "mean_absolute_difference_in_changes_between_members_as_percent_of_their_mean_size": 12.3}}}]}